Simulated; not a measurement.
{"fragment": "Rh(cod)Cp", "formula": "RhC13H17", "covered_by": "NH*, 9 in the cell, or 5.7 a nm²", "abbreviations": {"cod": "1,5-cyclooctadiene, C8H12", "Cp": "cyclopentadienyl, C5H5"}, "face": "Rh(111)", "about": "Part of a network of reactions for the thermal atomic layer deposition of Rh on itself. The slab was cut from the crystal at rev-vdW-DF2's lattice (a = 3.811 Å), and is 6.6 Å thick, with its lowest 50% of atoms held. In rev-vdW-DF2's tests of this slab with Cl, CO and an adatom, a finer k-mesh than the energies' moved an energy of adsorption by up to 0.01 eV (0.6%), a wider cell (where the site was the same) by 0.04 eV (2.1%), and more held layers by 0.06 eV (3.0%), where the percentages are of those energies' mean size. The clean slab has no moment in rev-vdW-DF2, but r²SCAN+rVV10 has a magnetic state that is 3 meV an atom lower, which isn't used.", "method": "Plane-wave PAW DFT in our DFT code. rev-vdW-DF2 made the structures and vibrations, from starts that learned potentials proposed, and r²SCAN+rVV10, optB88-vdW and RPBE are single points on those structures. optB88-vdW is close kin to rev-vdW-DF2, so their agreement shows little. RPBE has no dispersion, so it binds large fragments too weakly, to the slab and to each other. A star marks what is adsorbed. Energies are electronic, with no zero-point energy unless they say so. PET-MAD ran with D3 dispersion. The slab is Rh100, with its lowest 50 atoms held, in a cell of 1.57 nm² by 27.5 Å, with a dipole correction. Its k-mesh is 2×2 shifted for structures and 3×3 for energies, which are extrapolated from a Gaussian smearing of 0.2 eV. Each energy had a search for lower electronic states. rev-vdW-DF2's also tested for a magnet, and the other methods have spin only where it found one. In a bond or a structure the slab's atoms are marked (s) and the layer's (l), and z is from the slab's highest atom under the layer alone. Atoms count as bonded within 1.22 times the sum of their covalent radii plus 0.1 Å, and hollows of different stacking aren't told apart. Wavenumbers are with the slab held still, so by the reduced mass the stretch of a bond to one of its atoms is too low, by up to about half where that atom is much the lighter. The layer is held still too, so the stretch of a heavy atom's bond to one of its light atoms can be several times too low. The layer's copies are spectators, and whatever the equation names is added to them. Every structure has that same count, which stay whole on the slab but are arranged anew, and its energy is taken against the layer alone, as its own search arranged it, which needn't be the lowest way. What is added can squeeze the spectators into the rest of a small cell, which can cost more than on a wide face at this coverage. Only a metal atom that is added, bare or in a complex, may bond to spectators, and not if one of its ligands is their like. Any other bond to one counts as another species, and so as another step. Whether such a layer would form, or last at a process's temperature, isn't tested here.", "the_layer_alone_in_rev-vdW-DF2": {"copies_by_their_bonds": {"N to 3 Rh": 9}}, "known_errors": ["Against 9 binding energies of H, O and small molecules on Ru, Rh and Ir, derived from measurements, the mean absolute error was 0.33 eV (29% of the mean size) in rev-vdW-DF2, 0.49 (43%) in r²SCAN+rVV10, 0.33 (29%) in optB88-vdW and 0.29 (25%) in RPBE. In rev-vdW-DF2, all of them were too strong. RPBE's error is mostly that of NH₃ and two alkanes, which it binds too weakly or not at all. In rev-vdW-DF2, 7 differences between them of over 0.2 eV (0.61 on average) were 25% off, and 100% had the right sign. So rev-vdW-DF2 missed our pass mark (0.2 eV and 25%, with differences under 50% off and 85% right in sign). Trends between faces are barely tested. No measured case had a halogen, a precursor or a large ligand, or was on Mo or a compound.", "In all 26 whole reactions that were checked against tabulated enthalpies (of metal halides, carbonyls and RuO₄), all four methods put the way from the gaseous precursor to the film too far uphill, by a mean 1.6 to 1.9 eV a molecule (47% to 57% of the mean size). Their spread doesn't show this error, and how it's shared among the steps is unknown.", "That check is of clean faces. Among spectators only two values were checked, water's binding among O on Ru and CO's barrier to burning among O on Rh (with 0.44 of a layer, against the measured 0.5), and the mean absolute error was 0.18 eV (20% of the mean size) in rev-vdW-DF2, 0.33 (37%) in r²SCAN+rVV10, 0.18 (21%) in optB88-vdW and 0.27 (30%) in RPBE. These are too few for a pass.", "A lower arrangement may exist. A fragment that is no step's reactant has seldom had such a start.", "Of 161 random states and tops on covered faces, a search twice as long from another seed found one lower by over 0.1 eV for 29 (18%), by 1.12 eV at most, and only a higher one for 25. It found one for 1 of the 2 that had none.", "In 14 random cases with no spin in the narrower cells, VASP's r²SCAN+rVV10 gave the saddles' heights over their two ends within 0.008 eV of this program's on average (1.0% of their mean size), and 0.04 eV at worst."], "search": "The learned potential PET-MAD relaxed 56 starts, and then 48 changes to the lowest. The starts brought the free molecule down onto the layer or into a hole in it, or took its poses from the clean face, so a lower form may lie behind a barrier. Another learned potential relaxed the lowest again. DFT relaxed 4 of the proposed structures.", "reaction": "Rh(cod)Cp(g) → Rh(cod)(Cp)*", "its_energy_eV": {"covered": {"rev-vdW-DF2": -1.05, "r²SCAN+rVV10": -1.28, "optB88-vdW": -1.24, "RPBE": 0.27, "range": "1.55 eV, 161% of their mean size (0.23 eV without RPBE)", "signs": "differ, but only by RPBE's"}, "clean": {"rev-vdW-DF2": -1.54, "r²SCAN+rVV10": -1.93, "optB88-vdW": -1.51, "RPBE": 0.18}}, "rise_from_the_clean_face_eV": {"rev-vdW-DF2": 0.5, "r²SCAN+rVV10": 0.65, "optB88-vdW": 0.26, "RPBE": 0.09, "range": "0.56 eV, 149% of their mean size (0.39 eV without RPBE)", "signs": "agree"}, "in_rev-vdW-DF2": {"bonded": "it lies clear of the slab", "bonded_on_the_clean_face": "C to 1 Rh (×5)", "bonds_to_the_slab_Å": "none, and the nearest contact is 2.90 Å", "own_bonds_Å": {"Rh1–C2": 2.12, "Rh1–C4": 2.14, "C2–C4": 1.42, "C4–C6": 1.52, "C6–C9": 1.54, "Rh1–C12": 2.12, "C9–C12": 1.51, "Rh1–C14": 2.12, "C12–C14": 1.43, "C14–C16": 1.52, "C2–C19": 1.52, "C16–C19": 1.54, "Rh1–C22": 2.29, "Rh1–C24": 2.21, "C22–C24": 1.44, "Rh1–C26": 2.28, "C24–C26": 1.44, "Rh1–C28": 2.27, "C26–C28": 1.42, "Rh1–C30": 2.29, "C22–C30": 1.42, "C28–C30": 1.44}, "bader_charge_e": -0.02, "bader_charges_e": {"Rh1": 0.47, "C2": -0.08, "C4": -0.11, "C6": 0.03, "C9": 0.04, "C12": -0.08, "C14": -0.09, "C16": 0.06, "C19": 0.06, "C22": -0.1, "C24": -0.11, "C26": -0.09, "C28": -0.1, "C30": -0.12}, "work_function_eV": {"the_layer_alone": 3.68, "with_it": 3.66}, "wavenumbers_cm-1": "28 35 41 48 56 67 73 115 135 172 204 245 265 291 315 331 348 389 390 472 482 506 572 583 591 684 689 760 772 799 804 807 812 816 826 832 858 872 878 881 897 954 958 978 981 987 996 1002 1038 1043 1059 1074 1101 1142 1154 1165 1191 1218 1227 1243 1281 1284 1311 1312 1328 1342 1344 1345 1393 1412 1416 1426 1434 1439 1440 1461 2853 2886 2907 2921 2943 2951 2952 2980 2990 2995 3012 3021 3089 3099 3123 3129 3153", "to_the_nearest_spectators_Å": ["H5–H(l) 2.28", "H11–H(l) 2.35", "C30–H(l) 2.57"], "structure_Å": "Rh1 0.00 0.00 4.76; C2 -1.31 -1.59 5.25; H3 -2.33 -1.20 5.34; C4 -0.82 -1.79 3.92; H5 -1.50 -1.51 3.10; C6 0.21 -2.86 3.58; H7 0.01 -3.24 2.56; H8 0.10 -3.72 4.26; C9 1.64 -2.30 3.61; H10 2.38 -3.09 3.86; H11 1.90 -1.94 2.60; C12 1.78 -1.13 4.57; H13 2.61 -0.45 4.32; C14 1.34 -1.16 5.92; H15 1.85 -0.49 6.62; C16 0.71 -2.40 6.55; H17 1.11 -3.30 6.07; H18 1.02 -2.46 7.61; C19 -0.82 -2.36 6.46; H20 -1.24 -3.39 6.47; H21 -1.22 -1.86 7.35; C22 0.39 1.96 3.65; H23 1.05 2.04 2.78; C24 0.78 2.06 5.03; H25 1.78 2.25 5.40; C26 -0.40 1.96 5.85; H27 -0.45 2.04 6.93; C28 -1.49 1.70 4.97; H29 -2.52 1.54 5.27; C30 -1.00 1.71 3.62; H31 -1.59 1.53 2.72; H(l) -2.53 -3.29 2.12; H(l) 4.12 -2.60 2.17; H(l) -1.03 3.81 2.14"}, "notes": ["Rh(cod)(Cp)* is bound differently on the clean face (C to 1 Rh (×5)), so the two faces' values are of unlike states."], "run_times": ["a search for a fragment's layers with the learned potential PET-MAD (162 atoms): 2,649 s on 16 vCPUs (AMD EPYC).", "anneals by molecular dynamics, and relaxations with a learned potential, and not DFT (118 atoms): 111 s on one shared H100.", "relaxations with a learned potential, and not DFT, 2 runs (118 to 149 atoms): 1 to 2 s each on one shared H100.", "rev-vdW-DF2 relaxation of a slab in our DFT code, 8 runs (118 to 149 atoms): 83 to 3,185 s each on 16 vCPUs (AMD EPYC, Intel Xeon).", "rev-vdW-DF2 single point on a slab in our DFT code, with a search for lower electronic states, 4 runs (118 to 149 atoms): 78 to 1,739 s each on 16 vCPUs (AMD EPYC, Intel Xeon).", "a search for a fragment's poses with the learned potential PET-MAD (131 atoms): 1,422 s on 16 vCPUs (AMD EPYC).", "a search for a fragment's poses among spectators with the learned potential PET-MAD (149 atoms): 776 s on 16 vCPUs (AMD EPYC).", "r²SCAN+rVV10 single point on a slab in our DFT code, with a search for lower electronic states, 2 runs (118 to 149 atoms): 411 to 647 s each on 16 vCPUs (AMD EPYC).", "optB88-vdW single point on a slab in our DFT code, with a search for lower electronic states, 2 runs (118 to 149 atoms): 148 to 169 s each on 16 vCPUs (AMD EPYC).", "RPBE single point on a slab in our DFT code, with a search for lower electronic states, 2 runs (118 to 149 atoms): 105 to 116 s each on 16 vCPUs (AMD EPYC, Intel Xeon).", "rev-vdW-DF2 force constants of an adsorbate by finite differences in our DFT code, 6 runs (149 atoms): 1,390 to 2,864 s each on 16 vCPUs (AMD EPYC, Intel Xeon)."]}